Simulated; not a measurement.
{"formula": "K2Ga3", "space_group": "I4/mmm", "property": "elastic stiffness", "method": {"name": "r²SCAN, from the stresses under strains of about 1% with the atoms relaxed, at 0 K", "program": "dft", "known_error": "In our tests of r²SCAN on semiconductors and insulators without moments, the bulk modulus was typically 6% from the measured one (167 crystals), and the shear modulus 4%, mostly too high (57)."}, "notes": ["The constants are the independent ones, in Voigt's notation, with x along a and y in the plane of a and b.", "The first three moduli are a polycrystal's, as Hill's means of Reuss's and Voigt's bounds, and they give the sound speeds and the Debye temperature. The hydrostatic bulk modulus is a single crystal's, in the limit of zero pressure. The minimum conductivity is Cahill's estimate of what vibrations alone would carry in the same solid fully disordered, at high temperature, and isn't the crystal's.", "An elastically stable crystal can still have unstable vibrations."], "values": {"bulk_modulus_GPa": 26.6, "shear_modulus_GPa": 20.4, "young_modulus_GPa": 48.7, "poisson_ratio": 0.19, "elastically_stable": true, "elastic_constants_GPa": {"C11": 83.7, "C12": 2.4, "C13": 10.5, "C33": 37.3, "C44": 17.1, "C66": 14.9}, "density_g_per_cm3": 3.49, "hydrostatic_bulk_modulus_GPa": 25.2, "bulk_modulus_bounds_GPa": [25.2, 27.9], "shear_modulus_bounds_GPa": [18.8, 21.9], "universal_anisotropy_index": 0.92, "bulk_over_shear_modulus": 1.31, "young_moduli_along_x_y_z_GPa": [80.7, 80.7, 34.7], "linear_compressibilities_along_x_y_z_per_TPa": [8.96, 8.96, 21.8], "longitudinal_sound_speed_km_per_s": 3.92, "transverse_sound_speed_km_per_s": 2.41, "mean_sound_speed_km_per_s": 2.66, "debye_temperature_K": 263, "minimum_lattice_thermal_conductivity_W_per_m_K": 0.54}, "structure": {"cell": {"a": 6.1, "c": 14.677}, "sites": [["K", "4d", 0, 0.5, 0.25], ["K", "4e", 0, 0, 0.3907], ["Ga", "4e", 0, 0, 0.1387], ["Ga", "8i", 0.2943, 0, 0]], "relaxed_in": "r²SCAN", "starting_structure": "a calculated one from the Materials Project"}, "ground_state": {"method": "r²SCAN", "program": "dft", "energy_above_hull_meV_per_atom": 0, "magnetic_order": "none"}, "notes_on_the_results": {"notes": ["The remaining notes are on the crystal's structure and ground state.", "At its size, the gap in r²SCAN is typically 20 to 40% too narrow, by our tests, and can be under half the real one."]}, "run_times": {"this_property": ["r²SCAN relaxation in a fixed cell for the elastic constants, 5 runs (10 atoms, 200 k-points): from 10 s (3 steps) to 21 s (4 steps) on 16 vCPUs (AMD EPYC), summing to 84 s."]}}